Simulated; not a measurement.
{"formula": "Ni8GaSb2", "space_group": "C2/m", "property": "Mössbauer parameters", "of": {"nucleus": "121Sb"}, "method": {"name": "r²SCAN", "program": "dft", "known_error": "In our tests its isomer shifts missed 16 measured ones by 0.5 mm/s on average, and its quadrupole couplings missed 83 measured ones of various elements, three of them Sb's, by 10% in the median."}, "notes": ["The parameters are for atoms at rest. Velocities are for the γ ray of 37.13 keV. The coupling is eQVzz, for the ground level's tabulated quadrupole moment Q of −543 mb (Stone, IAEA, INDC(NDS)-0833, 2021).", "The isomer shift is against InSb, from the density at the nucleus by a straight line that is fitted to the measured shifts of 16 sites. In our tests that line put InSb itself at +0.47 mm/s, and not at zero. How well it ranks similar crystals hasn't been tested.", "Spin–orbit coupling is left out, which can move the gradients at and beside Sb. In our tests it moved some heavy elements' by next to nothing, and Bi's in Bi₂Se₃ by over half.", "Where the asymmetry is near 1, the signs and Vzz's axis say little."], "values": {"sites": {"Sb": {"isomer_shift_mm_per_s": 2.14, "quadrupole_coupling_mm_per_s": 4.35, "Vzz_1e21_V_per_m2": -9.92, "asymmetry": 0.92, "Vzz_axis": "towards a neighbouring Ni"}}}, "structure": {"cell": {"a": 13.701, "b": 3.736, "c": 5.814, "beta": 110.7}, "sites": [["Ni", "4i", 0.0786, 0, 0.4471], ["Ni", "4i", 0.1655, 0, 0.92], ["Ni", "4i", 0.3565, 0, 0.7986], ["Ni", "4i", 0.468, 0, 0.2596], ["Ga", "2a", 0, 0, 0], ["Sb", "4i", 0.2989, 0, 0.3341]], "relaxed_in": "r²SCAN", "starting_structure": "a calculated one from the Alexandria database"}, "ground_state": {"method": "r²SCAN", "program": "dft", "energy_above_hull_meV_per_atom": 105, "magnetic_order": "none"}, "notes_on_the_results": {"notes": ["By Löwdin's projections, Sb's valence shell holds 1.62 s and 3.63 p electrons, of which the p orbital along the axis of Vzz holds 1.27 electrons, and the two across it 1.18 each on average. These counts move charge from anions to cations, so they compare only between sites with like neighbours, and to about 0.03 electron. In our tests an imbalance of under 0.2 electron followed the gradient poorly. In a few test crystals an s electron was worth about −19 mm/s of shift, and a p electron +1."]}, "run_times": {"this_property": ["r²SCAN single point with electric field gradients, 2 runs (11 atoms): 12 s (648 k-points) and 32 s (1,617 k-points) on 16 vCPUs (AMD EPYC).", "r²SCAN single point (11 atoms, 648 k-points): 15 s on 16 vCPUs (AMD EPYC).", "Together these used 16 vCPU-minutes."]}}